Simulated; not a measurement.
{"material": "amorphous SiO₂/largely crystalline HfO₂ with an oxide layer of 75% Ti and 25% Ta", "family": "dipole layers between amorphous silica and largely crystalline hafnia", "design": {"dopant": "Ti", "codopant": "Ta", "share": 25}, "added_cations_1e14_per_cm2": {"Ta": 1.81, "Ti": 5.44}, "method": "Learned potentials made this structure. NEP89 quenched the two films, and PET-MAD relaxed them, and then, with every mass set to 25 u, melted the middle of the stack at 5000 K, held it at 3200 K for 4.5 ps, cooled it to 1400 K in 9 ps and then to 100 K, and relaxed it. r²SCAN at 500 eV (PAW, Γ point, dipole correction) then relaxed it for up to 12 steps, towards 0.12 eV/Å. Atoms tagged 0 stayed where the potentials put them, and those tagged 2 moved as one body. The undoped stacks' and crystalline oxides' values were calculated beforehand in the DFT code, with the same PAW files. A threshold shift is the vacuum step of a blank, which is the same stack with a layer of HfO₂, less this stack's.", "check_against_measurements": "This method missed its check: for six elements, differences between mean shifts were 0.32 V off, where 0.25 was allowed and predicting no change gives 0.44. That supports a large change's direction, and not its size. The other quantities are unchecked. Measured with Ti alone, in other stacks: about +0.25 V for 1 nm of its oxide (Maeng et al., Applied Physics Letters 96, 082905, 2010).", "limits": "There is no silicon channel, gate metal or fixed charge, and the layer was put at the interface by hand. The potentials have no explicit long-range electrostatics. PET-MAD's energies favour large dipoles more than r²SCAN's do, so it probably exaggerates differences between layers. The slab's free faces can set its gap. The melt's height is fixed by an assumed volume for each oxide, which the added thickness mostly repeats.", "note": "This is one small glass. Its step scatters from glass to glass by 0.6 to 1.2 V, depending on the layer, so only the mean of many is a prediction. A state's shares are as the DFT code divides it among the atoms, and another division would give other shares.", "zero_of_the_shifts": "The blank only adds HfO₂ to HfO₂, which should shift nothing, yet its vacuum step lies 0.26 ± 0.05 V from that of the stack with no layer, for an unknown cause. So the zero of these shifts is unsure by about that much, and those from the blank were mostly more negative than the measured ones.", "threshold_shift_of_all_cells_V": {"mean": -0.002, "standard_error": 0.066, "cells": 128, "mean_from_the_stack_with_no_layer": 0.263}, "r2SCAN": {"vacuum_step_hafnia_less_silica_eV": -0.939, "slab_gap_eV": 3.073, "highest_filled_state_shares": {"Si": 0.0, "O": 0.96, "Hf": 0.04, "Ta": 0.0, "Ti": 0.0}, "lowest_empty_state_shares": {"Si": 0.0, "O": 0.19, "Hf": 0.01, "Ta": 0.04, "Ti": 0.76}, "threshold_shift_V": -0.974, "largest_force_left_eV_per_angstrom": 0.107, "dopants": {"Ta": {"effective_coordination_number": 4.83, "oxygen_bond_angstrom": 1.909, "share_of_its_oxygens_on_Si": 0.2, "share_of_its_oxygens_on_Hf": 0.5}, "Ti": {"effective_coordination_number": 4.67, "oxygen_bond_angstrom": 1.893, "share_of_its_oxygens_on_Si": 0.2, "share_of_its_oxygens_on_Hf": 0.6}}, "Si_O_Si_bridges": 43, "oxygens_on_one_Si": 10, "O_O_bonds": 0}, "structure_from_the_learned_potentials": {"cell_angstrom": [10.5, 10.5, 29.0], "elements": "Si Si O O O O Si Si O Si Si Si O O Si O O O O O Si Si Si O Si Si O O Si Si O Si O O O O O Si Si O O O O O O O O O O O Si O Si O O O Si O O O Si O O O O O O O O Si Si O O O O O O O O Hf Hf O Hf Hf O O Hf O O Hf Hf O O O Hf O O O O O O O Hf O O Hf Hf Hf Hf O O Hf Hf O O O Hf Hf O O O O O O Hf O O Hf Hf O O O O Hf O O Hf O O O Hf O Hf O O Ta Ta O O O Ti O O O O Ti O O Ti O O Ti O O Ti O O Ti O", "tags": "0101000101110111110101010110000011101111000110111011010110100001100110101222221122222221122112121212111111122221122122211121221212122111112211111111111111111111111111111", "positions_angstrom": [[0.085, 1.847, 6.218], [1.024, 8.111, 9.242], [5.733, 1.923, 8.881], [0.91, 6.162, 13.098], [9.48, 2.924, 5.587], [9.494, 8.159, 6.158], [8.336, 3.964, 6.214], [10.24, 10.072, 10.744], [6.788, 7.422, 5.928], [3.201, 2.766, 11.378], [6.89, 1.961, 10.042], [2.95, 0.37, 13.314], [6.843, 3.628, 5.639], [3.203, 7.108, 11.891], [4.607, 7.067, 11.073], [1.625, 9.883, 16.017], [4.936, 5.544, 10.598], [0.339, 1.081, 10.466], [8.656, 5.58, 6.11], [8.325, 6.819, 13.412], [0.212, 9.227, 6.509], [0.266, 2.61, 11.101], [4.4, 2.756, 8.486], [8.792, 5.76, 16.38], [8.275, 7.118, 6.59], [8.84, 7.613, 9.622], [1.033, 9.062, 10.586], [4.267, 8.167, 5.147], [3.259, 9.254, 5.897], [3.869, 7.798, 8.265], [1.657, 8.867, 5.786], [5.261, 3.991, 5.9], [8.142, 1.246, 13.902], [7.988, 6.858, 10.777], [9.465, 10.331, 12.144], [4.216, 2.88, 5.275], [5.834, 7.52, 12.112], [7.995, 0.362, 12.539], [7.289, 6.624, 12.225], [3.586, 3.036, 9.824], [1.594, 2.156, 5.669], [10.28, 0.24, 6.022], [2.362, 7.375, 8.693], [4.629, 7.954, 9.709], [3.141, 1.153, 14.698], [8.092, 7.309, 8.21], [8.291, 1.641, 9.306], [3.076, 1.257, 11.955], [6.672, 3.466, 10.611], [3.715, 9.208, 7.468], [5.646, 4.36, 11.467], [9.035, 9.221, 9.939], [5.203, 6.975, 5.826], [6.599, 5.152, 12.513], [8.313, 3.641, 7.795], [7.224, 9.506, 12.983], [1.362, 8.956, 14.703], [0.012, 2.103, 7.82], [10.354, 7.006, 9.477], [4.516, 6.73, 7.266], [3.172, 1.799, 5.946], [5.078, 5.465, 5.2], [3.427, 1.845, 7.557], [8.903, 4.124, 14.519], [10.005, 3.488, 9.955], [3.462, 0.288, 5.39], [4.916, 3.97, 7.513], [1.577, 9.984, 13.407], [7.017, 1.007, 11.378], [9.313, 2.744, 8.688], [2.434, 6.62, 13.271], [0.502, 9.185, 8.128], [0.724, 1.514, 17.796], [4.305, 4.306, 22.04], [1.828, 2.55, 23.798], [4.638, 6.055, 23.852], [9.887, 2.548, 23.852], [1.829, 6.053, 23.799], [2.842, 7.913, 18.34], [9.938, 6.252, 14.53], [3.195, 9.552, 22.325], [7.077, 9.554, 23.797], [5.782, 7.801, 23.427], [0.531, 4.297, 23.428], [4.305, 0.803, 22.041], [1.777, 7.803, 21.839], [0.53, 7.799, 23.426], [8.57, 9.826, 16.59], [6.328, 2.531, 16.59], [0.533, 0.798, 23.428], [8.446, 9.551, 22.325], [2.924, 5.987, 20.255], [5.329, 7.801, 18.222], [9.557, 0.8, 22.04], [4.712, 2.354, 17.793], [7.028, 7.799, 21.839], [8.179, 9.46, 20.112], [1.828, 9.55, 23.798], [0.929, 5.19, 15.611], [7.079, 6.054, 23.799], [5.646, 2.35, 19.666], [2.864, 9.681, 20.169], [6.61, 4.228, 19.76], [8.346, 0.815, 18.387], [5.847, 0.398, 17.912], [1.353, 8.0, 19.661], [1.438, 4.362, 19.787], [3.194, 6.054, 22.325], [5.78, 0.801, 23.427], [4.637, 9.551, 23.852], [7.075, 2.55, 23.797], [4.215, 9.483, 18.611], [9.362, 6.095, 18.451], [9.888, 6.049, 23.85], [1.777, 4.302, 21.842], [5.59, 9.558, 20.089], [8.444, 2.548, 22.326], [8.445, 6.049, 22.325], [4.635, 2.555, 23.853], [5.066, 4.317, 18.295], [2.854, 2.67, 20.05], [3.049, 2.936, 16.551], [9.555, 4.297, 22.041], [8.136, 2.592, 20.194], [3.195, 2.554, 22.325], [7.027, 0.801, 21.841], [0.323, 9.806, 19.467], [5.78, 4.303, 23.428], [9.54, 2.536, 18.557], [7.025, 4.303, 21.842], [5.624, 6.033, 20.032], [1.778, 0.804, 21.84], [9.556, 7.8, 22.038], [6.724, 7.77, 19.767], [8.036, 7.784, 18.254], [7.878, 4.188, 18.125], [6.875, 0.718, 19.783], [0.329, 2.51, 20.093], [4.306, 7.803, 22.038], [9.887, 9.549, 23.852], [1.704, 0.997, 19.599], [6.098, 10.389, 15.386], [4.101, 6.145, 18.609], [3.931, 5.936, 16.442], [10.486, 8.131, 14.837], [7.757, 4.075, 16.141], [5.738, 9.232, 14.044], [0.37, 6.187, 19.928], [8.139, 5.971, 20.116], [6.228, 4.767, 15.292], [4.905, 5.922, 14.953], [10.409, 4.319, 18.307], [8.752, 2.324, 16.312], [2.368, 4.986, 18.082], [2.528, 7.819, 14.396], [2.445, 4.691, 16.298], [3.238, 0.737, 18.015], [4.226, 9.83, 13.16], [1.886, 1.23, 16.163], [3.445, 5.458, 13.913], [0.619, 1.936, 15.07], [9.571, 2.409, 14.265], [9.975, 2.609, 12.503], [10.446, 7.828, 18.072], [7.416, 0.718, 16.577], [4.456, 3.477, 12.156], [1.691, 3.326, 11.442], [9.203, 9.274, 18.316], [5.621, 7.572, 14.877]]}, "structure_after_r2SCAN": {"cell_angstrom": [10.5, 10.5, 29.0], "elements": "Si Si O O O O Si Si O Si Si Si O O Si O O O O O Si Si Si O Si Si O O Si Si O Si O O O O O Si Si O O O O O O O O O O O Si O Si O O O Si O O O Si O O O O O O O O Si Si O O O O O O O O Hf Hf O Hf Hf O O Hf O O Hf Hf O O O Hf O O O O O O O Hf O O Hf Hf Hf Hf O O Hf Hf O O O Hf Hf O O O O O O Hf O O Hf Hf O O O O Hf O O Hf O O O Hf O Hf O O Ta Ta O O O Ti O O O O Ti O O Ti O O Ti O O Ti O O Ti O", "tags": "0101000101110111110101010110000011101111000110111011010110100001100110101222221122222221122112121212111111122221122122211121221212122111112211111111111111111111111111111", "positions_angstrom": [[0.085, 1.847, 6.218], [1.027, 8.126, 9.254], [5.733, 1.923, 8.881], [0.795, 6.34, 12.967], [9.48, 2.924, 5.587], [9.494, 8.159, 6.158], [8.336, 3.964, 6.214], [10.232, 10.111, 10.748], [6.788, 7.422, 5.928], [3.196, 2.831, 11.356], [6.877, 2.01, 10.04], [2.922, 0.467, 13.26], [6.843, 3.628, 5.639], [3.123, 7.231, 11.788], [4.556, 7.132, 11.04], [1.568, 10.038, 15.929], [4.886, 5.608, 10.577], [0.339, 1.118, 10.466], [8.656, 5.58, 6.11], [8.215, 6.988, 13.372], [0.212, 9.227, 6.509], [0.252, 2.656, 11.079], [4.4, 2.756, 8.486], [8.657, 6.003, 16.234], [8.275, 7.118, 6.59], [8.833, 7.649, 9.615], [1.025, 9.098, 10.586], [4.267, 8.167, 5.147], [3.259, 9.254, 5.897], [3.869, 7.798, 8.265], [1.657, 8.867, 5.786], [5.261, 3.991, 5.9], [8.093, 1.352, 13.886], [7.935, 6.917, 10.744], [9.439, 10.402, 12.133], [4.216, 2.88, 5.275], [5.76, 7.578, 12.103], [7.974, 0.442, 12.534], [7.221, 6.706, 12.177], [3.578, 3.094, 9.803], [1.594, 2.156, 5.669], [10.28, 0.24, 6.022], [2.362, 7.375, 8.693], [4.644, 8.01, 9.681], [3.073, 1.288, 14.626], [8.092, 7.309, 8.21], [8.29, 1.668, 9.333], [3.11, 1.311, 11.887], [6.638, 3.532, 10.556], [3.715, 9.208, 7.468], [5.623, 4.427, 11.424], [9.032, 9.256, 9.936], [5.203, 6.975, 5.826], [6.589, 5.217, 12.451], [8.313, 3.641, 7.795], [7.194, 9.584, 12.943], [1.289, 9.108, 14.62], [0.012, 2.103, 7.82], [10.346, 7.032, 9.498], [4.516, 6.73, 7.266], [3.172, 1.799, 5.946], [5.078, 5.465, 5.2], [3.427, 1.845, 7.557], [8.803, 4.318, 14.387], [10.028, 3.529, 9.911], [3.462, 0.288, 5.39], [4.916, 3.97, 7.513], [1.526, 10.118, 13.322], [6.99, 1.094, 11.391], [9.313, 2.744, 8.688], [2.323, 6.765, 13.155], [0.502, 9.185, 8.128], [0.556, 1.756, 17.653], [4.045, 4.6, 21.893], [1.569, 2.845, 23.65], [4.378, 6.35, 23.704], [9.628, 2.843, 23.705], [1.569, 6.347, 23.651], [2.647, 8.164, 18.188], [9.844, 6.446, 14.426], [2.935, 9.847, 22.177], [6.818, 9.848, 23.649], [5.523, 8.096, 23.279], [0.271, 4.592, 23.28], [4.045, 1.098, 21.893], [1.518, 8.098, 21.692], [0.27, 8.093, 23.279], [8.476, 10.108, 16.466], [6.216, 2.757, 16.461], [0.274, 1.093, 23.28], [8.186, 9.846, 22.177], [2.679, 6.296, 20.096], [5.134, 8.059, 18.07], [9.298, 1.094, 21.892], [4.561, 2.598, 17.629], [6.768, 8.093, 21.692], [7.96, 9.742, 19.97], [1.569, 9.845, 23.65], [0.774, 5.336, 15.482], [6.82, 6.348, 23.652], [5.431, 2.605, 19.507], [2.646, 9.949, 20.013], [6.398, 4.497, 19.605], [8.134, 1.092, 18.247], [5.659, 0.642, 17.754], [1.164, 8.239, 19.513], [1.212, 4.624, 19.644], [2.934, 6.349, 22.178], [5.52, 1.096, 23.28], [4.377, 9.846, 23.704], [6.816, 2.845, 23.649], [4.013, 9.734, 18.463], [9.161, 6.367, 18.317], [9.628, 6.344, 23.702], [1.518, 4.596, 21.694], [5.373, 9.825, 19.94], [8.185, 2.843, 22.178], [8.185, 6.344, 22.177], [4.375, 2.85, 23.705], [4.876, 4.565, 18.141], [2.631, 2.946, 19.915], [2.912, 3.146, 16.395], [9.296, 4.592, 21.893], [7.908, 2.881, 20.043], [2.935, 2.848, 22.177], [6.768, 1.095, 21.693], [0.122, 10.067, 19.322], [5.52, 4.597, 23.281], [9.348, 2.792, 18.42], [6.765, 4.598, 21.694], [5.401, 6.302, 19.883], [1.518, 1.098, 21.692], [9.296, 8.095, 21.89], [6.522, 8.035, 19.609], [7.85, 8.061, 18.106], [7.679, 4.472, 17.972], [6.655, 0.981, 19.638], [0.111, 2.756, 19.951], [4.046, 8.098, 21.891], [9.628, 9.844, 23.704], [1.504, 1.265, 19.461], [5.984, 10.575, 15.274], [3.903, 6.401, 18.469], [3.763, 6.137, 16.318], [10.397, 8.316, 14.742], [7.639, 4.318, 15.993], [5.695, 9.34, 13.995], [0.141, 6.447, 19.787], [7.906, 6.252, 19.965], [6.084, 4.957, 15.157], [4.756, 6.108, 14.843], [10.202, 4.576, 18.176], [8.632, 2.574, 16.196], [2.177, 5.205, 17.95], [2.431, 7.942, 14.307], [2.294, 4.88, 16.182], [3.057, 1.003, 17.867], [4.162, 9.887, 13.125], [1.786, 1.396, 16.084], [3.324, 5.596, 13.787], [0.529, 2.105, 14.97], [9.482, 2.585, 14.198], [9.877, 2.695, 12.423], [10.266, 8.079, 17.935], [7.267, 0.971, 16.438], [4.442, 3.552, 12.134], [1.674, 3.356, 11.456], [9.038, 9.547, 18.192], [5.557, 7.718, 14.892]]}, "run_times": ["melt and quench of 2 cells with the learned potential PET-MAD, 64 runs (169 atoms): 2,321 to 8,262 s each on 4 vCPUs (AMD EPYC, Intel Xeon).", "r²SCAN relaxation, 128 runs (169 atoms): 108 to 1,834 s each on 16 vCPUs (AMD EPYC, Intel Xeon).", "HSE06 single point, 4 runs (169 atoms): 456 to 996 s each on 16 vCPUs (AMD EPYC, Intel Xeon)."]}